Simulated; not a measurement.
{"fragment": "CH3OH", "formula": "CH4O", "covered_by": "O*, 12 in the cell, or 11.8 a nm²", "face": "Ru(0001)", "about": "Part of a network of reactions for the thermal atomic layer deposition of Ru on itself. The slab was cut from the crystal at rev-vdW-DF2's lattice (a = 2.711, c = 4.276 Å), and is 6.4 Å thick, with its lowest 50% of atoms held. In rev-vdW-DF2's tests of this slab with Cl, CO and an adatom, a finer k-mesh than the energies' moved an energy of adsorption by up to 0.01 eV (0.5%), a wider cell (where the site was the same) by 0.01 eV (0.6%), and more held layers by 0.07 eV (3.3%), where the percentages are of those energies' mean size.", "method": "Plane-wave PAW DFT in our DFT code. rev-vdW-DF2 made the structures and vibrations, from starts that learned potentials proposed, and r²SCAN+rVV10, optB88-vdW and RPBE are single points on those structures. optB88-vdW is close kin to rev-vdW-DF2, so their agreement shows little. RPBE has no dispersion, so it binds large fragments too weakly, to the slab and to each other. A star marks what is adsorbed. Energies are electronic, with no zero-point energy unless they say so. PET-MAD ran with D3 dispersion. The slab is Ru64, with its lowest 32 atoms held, in a cell of 1.02 nm² by 25 Å, with a dipole correction. Its k-mesh is 2×2 shifted for structures and 3×3 shifted for energies, which are extrapolated from a Gaussian smearing of 0.2 eV. Each energy had a search for lower electronic states. rev-vdW-DF2's also tested for a magnet, and the other methods have spin only where it found one. In a bond or a structure the slab's atoms are marked (s) and the layer's (l), and z is from the slab's highest atom under the layer alone. Atoms count as bonded within 1.22 times the sum of their covalent radii plus 0.1 Å, and hollows of different stacking aren't told apart. Wavenumbers are with the slab held still, so by the reduced mass the stretch of a bond to one of its atoms is too low, by up to about half where that atom is much the lighter. The layer is held still too, so the stretch of a heavy atom's bond to one of its light atoms can be several times too low. The layer's copies are spectators, and whatever the equation names is added to them. Every structure has that same count, which stay whole on the slab but are arranged anew, and its energy is taken against the layer alone, as its own search arranged it, which needn't be the lowest way. What is added can squeeze the spectators into the rest of a small cell, which can cost more than on a wide face at this coverage. Only a metal atom that is added, bare or in a complex, may bond to spectators, and not if one of its ligands is their like. Any other bond to one counts as another species, and so as another step. Whether such a layer would form, or last at a process's temperature, isn't tested here.", "the_layer_alone_in_rev-vdW-DF2": {"copies_by_their_bonds": {"O to 3 Ru": 12}}, "known_errors": ["Against 9 binding energies of H, O and small molecules on Ru, Rh and Ir, derived from measurements, the mean absolute error was 0.33 eV (29% of the mean size) in rev-vdW-DF2, 0.49 (43%) in r²SCAN+rVV10, 0.33 (29%) in optB88-vdW and 0.29 (25%) in RPBE. In rev-vdW-DF2, all of them were too strong. RPBE's error is mostly that of NH₃ and two alkanes, which it binds too weakly or not at all. In rev-vdW-DF2, 7 differences between them of over 0.2 eV (0.61 on average) were 25% off, and 100% had the right sign. So rev-vdW-DF2 missed our pass mark (0.2 eV and 25%, with differences under 50% off and 85% right in sign). Trends between faces are barely tested. No measured case had a halogen, a precursor or a large ligand, or was on Mo or a compound.", "That check is of clean faces. Among spectators only two values were checked, water's binding among O on Ru and CO's barrier to burning among O on Rh (with 0.44 of a layer, against the measured 0.5), and the mean absolute error was 0.18 eV (20% of the mean size) in rev-vdW-DF2, 0.33 (37%) in r²SCAN+rVV10, 0.18 (21%) in optB88-vdW and 0.27 (30%) in RPBE. These are too few for a pass.", "A lower arrangement may exist. A fragment that is no step's reactant has seldom had such a start.", "Of 161 random states and tops on covered faces, a search twice as long from another seed found one lower by over 0.1 eV for 29 (18%), by 1.12 eV at most, and only a higher one for 25. It found one for 1 of the 2 that had none.", "In 14 random cases with no spin in the narrower cells, VASP's r²SCAN+rVV10 gave the saddles' heights over their two ends within 0.008 eV of this program's on average (1.0% of their mean size), and 0.04 eV at worst."], "search": "The learned potential PET-MAD relaxed 56 starts, and then 32 changes to the lowest. Another learned potential relaxed the lowest again. DFT relaxed 5 of the proposed structures.", "reaction": "CH3OH(g) → CH3OH*", "its_energy_eV": {"covered": {"rev-vdW-DF2": -0.73, "r²SCAN+rVV10": -0.97, "optB88-vdW": -0.81, "RPBE": 0.02, "range": "0.99 eV, 157% of their mean size (0.24 eV without RPBE)", "signs": "too near zero to tell"}, "clean": {"rev-vdW-DF2": -0.76, "r²SCAN+rVV10": -0.92, "optB88-vdW": -0.78, "RPBE": -0.12}}, "rise_from_the_clean_face_eV": {"rev-vdW-DF2": 0.03, "r²SCAN+rVV10": -0.05, "optB88-vdW": -0.03, "RPBE": 0.14, "range": "0.19 eV, of values near zero (0.08 eV without RPBE)", "signs": "differ, but only by RPBE's"}, "in_rev-vdW-DF2": {"bonded": "O to 1 Ru", "bonded_on_the_clean_face": "O to 1 Ru", "bonds_to_the_slab_Å": {"O5–Ru(s)": [2.21]}, "own_bonds_Å": {"C1–H2": 1.09, "C1–H3": 1.1, "C1–H4": 1.1, "C1–O5": 1.46, "O5–H6": 0.98}, "bader_charge_e": 0.12, "bader_charges_e": {"C1": 0.43, "H2": 0.06, "H3": 0.04, "H4": 0.06, "O5": -1.06, "H6": 0.59}, "work_function_eV": {"the_layer_alone": 6.48, "with_it": 5.53}, "wavenumbers_cm-1": "47 110 137 169 200 288 523 953 1075 1131 1316 1420 1435 1442 2958 3043 3066 3525", "to_the_nearest_spectators_Å": ["H6–O(l) 2.11", "H4–O(l) 2.47", "H2–O(l) 2.99"], "structure_Å": "C1 0.00 0.00 3.13; H2 0.71 0.79 2.86; H3 -0.49 0.25 4.08; H4 0.52 -0.96 3.19; O5 -1.01 -0.03 2.09; H6 -1.73 -0.65 2.32; Ru(s) -0.76 -0.08 -0.11; O(l) -3.30 -1.53 1.21; O(l) 1.85 -1.58 1.21; O(l) 1.91 3.00 1.24"}, "run_times": ["a search for a fragment's layers with the learned potential PET-MAD (82 atoms): 707 s on 16 vCPUs (AMD EPYC).", "anneals by molecular dynamics, and relaxations with a learned potential, and not DFT (76 atoms): 113 s on one shared H100.", "relaxations with a learned potential, and not DFT, 2 runs (76 to 82 atoms): 1 s each on one shared H100.", "rev-vdW-DF2 relaxation of a slab in our DFT code, 9 runs (76 to 82 atoms): 34 to 438 s each on 16 vCPUs (AMD EPYC, Intel Xeon).", "rev-vdW-DF2 single point on a slab in our DFT code, with a search for lower electronic states, 4 runs (76 to 82 atoms): 18 to 463 s each on 16 vCPUs (AMD EPYC).", "a search for a fragment's poses with the learned potential PET-MAD (70 atoms): 134 s on 16 vCPUs (AMD EPYC).", "a search for a fragment's poses among spectators with the learned potential PET-MAD (82 atoms): 237 s on 16 vCPUs (AMD EPYC).", "r²SCAN+rVV10 single point on a slab in our DFT code, with a search for lower electronic states, 2 runs (76 to 82 atoms): 155 to 740 s each on 16 vCPUs (AMD EPYC, Intel Xeon).", "optB88-vdW single point on a slab in our DFT code, with a search for lower electronic states, 2 runs (76 to 82 atoms): 57 to 78 s each on 16 vCPUs (AMD EPYC, Intel Xeon).", "RPBE single point on a slab in our DFT code, with a search for lower electronic states, 2 runs (76 to 82 atoms): 37 to 66 s each on 16 vCPUs (AMD EPYC).", "rev-vdW-DF2 force constants of an adsorbate by finite differences in our DFT code (82 atoms): 1,267 s on 16 vCPUs (Intel Xeon)."]}